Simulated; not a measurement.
{"formula": "Mo4Fe25", "space_group": "I-43m", "property": "Bader charges", "method": {"name": "r²SCAN, with Bader's analysis of the density", "program": "our DFT code", "known_error": "In our tests on over 100 crystals, our DFT code's and VASP's mean charges of an element differed by 0.01 e in the median, and by about 0.3 e at most, in perchlorates, where our DFT code's match a calculation with all the electrons."}, "notes": ["Sites are numbered by element in the order of the structure's list, and are given only where an element's atoms differ by 0.05 e or more.", "A Bader charge is not an oxidation state: in a salt it's usually smaller, and in an alloy it also counts how the atoms share the space.", "Our own script averages the atoms' charges, and gives any maximum of the density on a bond between two like atoms of a non-metal or metalloid to those atoms.", "Electrons between the atoms, as in an electride, count as an atom's unless the density has a maximum there.", "The remaining notes are on the crystal's structure and ground state.", "r²SCAN puts the magnetic metals Cr, Fe and Co too low in energy beside many of their compounds, so one that has been made can seem unstable, most of all where that element is among its competing phases.", "r²SCAN can give a metal moments that are too large, or that the real one lacks, and can choose the wrong order."], "structure": {"cell": {"a": 8.949}, "sites": [["Mo", "8c", 0.181, 0.181, 0.181], ["Fe", "2a", 0, 0, 0], ["Fe", "24g", 0.0943, 0.0943, 0.718], ["Fe", "24g", 0.1372, 0.1372, 0.4592]], "relaxed_in": "r²SCAN", "starting_structure": "a calculated one from the Materials Project"}, "values": {"mean_charges_e": {"Mo": 0.39, "Fe": -0.06}, "charges_of_unlike_sites_e": {"Fe1": 0.19, "Fe2": -0.18, "Fe3": 0.03}, "mean_basin_volumes_Å3": {"Mo": 15.1, "Fe": 11.9}}, "ground_state": {"method": "r²SCAN", "program": "our DFT code", "energy_above_hull_meV_per_atom": 137, "magnetic_order": "ferrimagnetic"}, "run_times": {"this_property": ["Our DFT code, r²SCAN single point with Bader charges (29 atoms, 7×7×7 k-mesh, spin-polarised): 2.4 min on 16 vCPUs (AMD EPYC)."]}}